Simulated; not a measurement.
{"formula": "(H3O)4(SO4)2·9H2O", "space_group": "Cm", "property": "effective masses", "method": {"name": "r²SCAN+rVV10 without spin–orbit coupling or phonons, as the bare bands' conductivity masses, averaged over each edge's carriers at 300 K", "program": "The DFT code and BoltzTraP2 26.3.1"}, "notes": ["A carrier's mass is the harmonic mean over directions.", "The distance to the next band is the least at one k-point, among the states within 0.1 eV of the edge.", "A density-of-states mass gives the effective density of states at 300 K, and can lie under the conductivity mass where a band isn't parabolic.", "Values are capped at 50 mₑ. A heavier mass is only rough, and the interpolation's noise can make it far too light.", "Coordinates of k are in the reciprocal axes of the conventional cell.", "The remaining notes are on the crystal's structure and ground state.", "In a crystal of molecules, the gap in r²SCAN+rVV10 was typically 35 to 45% narrower than by G₀W₀ in our tests."], "caution": "Some of these results are doubtful; see the notes after them.", "values": {"electron_mass_mₑ": 0.55, "electron_masses_by_direction_mₑ": {"at 11° from [10−1]": 0.54, "at 14° from [101]": 0.55, "along b": 0.57}, "electron_density_of_states_mass_mₑ": 0.54, "effective_density_of_conduction_states_at_300_K_per_cm3": 1e+19, "conduction_bottom_at": "Γ", "distance_to_the_next_conduction_band_eV": 0.8, "hole_mass_mₑ": 23, "hole_masses_by_direction_mₑ": {"at 10° from the normal to the ab plane": 9.7, "at 10° from a": 37, "along b": "over 50"}, "hole_density_of_states_mass_mₑ": 17, "effective_density_of_valence_states_at_300_K_per_cm3": 1.8e+21, "valence_top_at": "zone-boundary point k = (0, 1, 0)", "distance_to_the_next_valence_band_eV": 0.0}, "structure": {"cell": {"a": 6.131, "b": 26.41, "c": 5.792, "beta": 111.07}, "sites": [["H", "2a", 0, 0, 0], ["H", "2a", 0.2346, 0, 0.7309], ["H", "4b", 0.032, 0.0963, 0.2644], ["H", "4b", 0.0008, 0.2319, 0.2449], ["H", "4b", 0.0258, 0.2028, 0.5261], ["H", "4b", 0.0732, 0.4226, 0.5827], ["H", "4b", 0.0732, 0.3951, 0.828], ["H", "4b", 0.0985, 0.0335, 0.4751], ["H", "4b", 0.2372, 0.1955, 0.4134], ["H", "4b", 0.2473, 0.4672, 0.8918], ["H", "4b", 0.2273, 0.3277, 0.5771], ["H", "4b", 0.3201, 0.4194, 0.3418], ["H", "4b", 0.3557, 0.0299, 0.1041], ["H", "4b", 0.3677, 0.2745, 0.8913], ["H", "4b", 0.4208, 0.2186, -0.008], ["H", "4b", 0.4622, 0.347, 0.7852], ["S", "4b", 0.393, 0.1287, 0.1653], ["O", "2a", 0.1923, 0, 0.5461], ["O", "2a", 0.2664, 0, 0.0165], ["O", "2a", 0.8309, 0, -0.0154], ["O", "4b", -0.0155, 0.3483, -0.0134], ["O", "4b", -0.0088, 0.0818, 0.4002], ["O", "4b", 0.0147, 0.4207, 0.2552], ["O", "4b", 0.141, 0.4228, 0.7629], ["O", "4b", 0.1161, 0.2193, 0.4292], ["O", "4b", 0.1397, 0.1191, 0.0512], ["O", "4b", 0.3599, 0.2512, 0.022], ["O", "4b", 0.3869, 0.3178, 0.6826], ["O", "4b", 0.4416, 0.1623, 0.3843]], "relaxed_in": "r²SCAN+rVV10", "starting_structure": "a measured one from the Crystallography Open Database"}, "ground_state": {"method": "r²SCAN+rVV10", "program": "dft", "energy_above_hull_meV_per_atom": 0, "magnetic_order": "none"}, "notes_on_the_results": {"notes": ["The valence band comes within 0.02 eV of its top at Γ too.", "Holes, whose edge lies at the zone-boundary point k = (0, 1, 0): 9.73 mₑ at 10° from the normal to the ab plane, 37.4 at 10° from a and 660 along b, with a harmonic mean of 22.9. Their band comes within 0.02 eV of that edge at Γ, where the gap counts as direct. Their density-of-states mass, with all bands and valleys, is 17.1 mₑ. At the edge's own wavevector, the next band lies 0.01 eV lower. Among the states within 0.1 eV of the edge, that vertical distance falls to zero.", "The remaining notes are on the crystal's structure and ground state.", "Its volume ends 6% smaller than in the measured structure from which it began. The calculation leaves out thermal and zero-point expansion.", "Learned potentials relaxed some other structures of this formula and put them higher, and DFT didn't calculate them, so one may still be lower."], "on_the_method": {"known_error": "We have no test on crystals of molecules or on bands as narrow as its holes', whose masses depend strongly on the functional, and whose real carriers often hop as small polarons."}}, "run_times": {"this_property": ["r²SCAN+rVV10 single point with band energies, 5 runs (53 atoms, 32 k-points): from 24 s (bands at 48 k-points) to 2.3 min (bands at 320 k-points) on 16 vCPUs (Intel Xeon), summing to 6.4 min.", "BoltzTraP2, band interpolation and Boltzmann transport (53 atoms, 7 bands, 260 irreducible k-points): 5 s on 4 vCPUs (AMD EPYC).", "Together these used 1.7 vCPU-hours."]}}